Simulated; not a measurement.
{"formula": "ZrNi", "space_group": "Cmcm", "property": "sound speeds, the Debye temperature, and rough estimates of the thermal conductivity", "method": {"name": "Christoffel's equation for sound, starting from the crystal as relaxed in r²SCAN+rVV10", "program": "dft", "run_in": "r²SCAN+rVV10", "by_quantity": ["Debye temperature, longitudinal speed of sound, transverse speed of sound: r²SCAN+rVV10, from the elastic constants"], "in_general": "The elastic constants, from strained cells in the ground state's own method, give the speeds and the Debye temperature. Cahill's model gives the conductivity of a glass, and Slack's formula a rough one for the crystal, with no scattering calculated and the anharmonicity guessed from Poisson's ratio. In our test on 51 measured crystals, with r²SCAN's elastic constants, Slack's was typically off by a factor of 2.6, either way. The ground state's own program gives the stresses. Our own scripts fit the elastic constants to them, and apply the published formulas."}, "values": {"longitudinal_sound_speed_of_a_polycrystal_in_km/s": 5.18, "shear_sound_speed_of_a_polycrystal_in_km/s": 2.27, "Debye_mean_of_the_sound_speeds_in_km/s": 2.51, "highest_sound_speed_in_any_direction_in_km/s": 5.91, "lowest_sound_speed_in_any_direction_in_km/s": 1.03, "acoustic_impedance_of_a_polycrystal_in_MRayl": 39.3, "Debye_temperature_from_the_elastic_constants_in_K": 294, "least_lattice_thermal_conductivity_at_300_K_by_Cahill's_model_in_W/(m_K)": 0.76, "lattice_thermal_conductivity_at_300_K_by_Slack's_formula_in_W/(m_K)": null}, "structure": {"cell": {"a": 3.253, "b": 9.988, "c": 4.034}, "sites": [["Zr", "4c", 0, 0.1383, 0.25], ["Ni", "4c", 0, 0.4169, 0.25]], "relaxed_in": "r²SCAN+rVV10", "starting_structure": "a measured one from the Crystallography Open Database"}, "notes_on_the_results": {"notes": ["Sound, from the elastic constants by the DFT code's r²SCAN+rVV10: in a polycrystal 5.18 km/s lengthwise and 2.27 in shear, from a bulk modulus of 151 GPa, a shear modulus of 39.3 GPa and a density of 7.60 g/cm³. Its acoustic impedance is 39.3 MRayl.", "The three waves' speeds in km/s are 5.14, 3.09 and 1.03 along a; 5.35, 3.51 and 1.03 along b; 5.37, 3.51 and 3.09 along c. Over all directions they range from 1.03 to 5.91.", "Debye temperature: 294 K, from a mean speed of 2.51 km/s, which is over the single crystal's directions and weights the slowest waves most.", "Cahill's model gives 0.76 W/(m K) at 300 K for the conductivity that its lattice would have as a glass, which is roughly the least that it could have.", "In r²SCAN+rVV10 it is a metal, whose electrons carry and scatter heat, so Slack's estimate is left out."]}, "run_times": {"this_calculation": ["r²SCAN+rVV10 relaxation in a fixed cell for the elastic constants, 6 runs (4 atoms, 9,522 k-points): from 1.7 min to 2.6 min (both of those: 5 steps) on 16 vCPUs, summing to 13 min."]}}